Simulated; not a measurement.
{"formula": "Tl2Te3", "space_group": "Cc", "property": "relaxed structure and ground state", "method": {"name": "PBE", "program": "VASP 6.6.1", "in_general": "The crystal is relaxed with density functional theory in VASP, a plane-wave PAW code, using PBE, a GGA functional, with spin. DFT starts from a learned potential's guess (PET-MAD or PET-OMat) where that lies near the starting structure, and from the starting structure too where the guess goes far. A few collinear magnetic orders are tried wherever a moment survives, and the relaxation keeps the starting symmetry unless such an order lowers it. All this is at 0 K, for perfectly ordered crystals, without zero-point energy, spin–orbit coupling, a Hubbard U or long-range dispersion forces. VASP gives the energies, forces and stresses, and our own optimiser moves the atoms and the cell, with the stress corrected for the finite cutoff.", "caveats": ["Spin–orbit coupling, which is left out, may narrow or close this gap. In our tests on 202 insulators with thallium, pooled over methods from PBE and r²SCAN to hybrids and G₀W₀, it took 0.15 eV off the gap in the median, and up to 1.0."]}, "values": {"volume_Å3_per_atom": 37.2, "density_g_per_cm3": 7.07, "formation_energy_eV_per_atom": -0.168, "band_gap_eV": 0.47, "least_direct_gap_eV": 0.62, "magnetic_order": "none"}, "structure": {"cell": {"a": 12.135, "b": 6.881, "c": 10.377, "beta": 120.82}, "sites": [["Tl", "4a", 0, -0.0093, 0], ["Tl", "4a", 0.0772, 0.4254, 0.7592], ["Te", "4a", 0.275, 0.234, 0.528], ["Te", "4a", 0.2918, 0.3546, 0.1456], ["Te", "4a", 0.3219, 0.041, 0.798]], "relaxed_in": "PBE", "starting_structure": "a calculated one from the Materials Project", "before_relaxation": {"space_group": "Cc", "cell": {"a": 12.097, "b": 6.817, "c": 10.457, "beta": 122.33}, "sites": [["Tl", "4a", 0, 0.005, 0], ["Tl", "4a", 0.0784, 0.4161, 0.7489], ["Te", "4a", 0.2714, 0.2302, 0.5261], ["Te", "4a", 0.2907, 0.3603, 0.1401], ["Te", "4a", 0.3293, 0.0441, 0.7971]]}}, "notes_on_the_results": {"notes": ["Relaxed Tl₂Te₃: space group Cc, 10 atoms in the primitive cell, 37.20 Å³ per atom, 7.07 g/cm³", "Neighbours: Tl1 has 7 Te at 3.39 to 3.95 Å and 1 Tl at 3.70 Å [1 more Te at 4.33 Å]. Tl2 has 7 Te at 3.42 to 3.84 Å and 1 Tl at 3.70 Å [1 more Te at 4.17 Å]. Te1 has 3 Te (1 at 2.88, 1 at 3.05 and 1 at 3.32 Å) and 4 Tl at 3.46 to 3.83 Å. Te2 has 2 Te at 3.05 and 3.07 Å (174° apart) and 6 Tl at 3.39 to 3.95 Å. Te3 has 3 Te (1 at 2.88, 1 at 3.07 and 1 at 3.32 Å) and 4 Tl at 3.42 to 3.84 Å.", "DFT ends in this structure both from the starting structure and from a learned potential's guess.", "Formation energy: −0.168 eV per atom, from hcp Tl (space group P6_3/mmc) and trigonal Te (space group P3_121).", "Magnetism: no moments survive from a start with parallel spins.", "Band gap (PBE): 0.47 eV, indirect, from a point near k = (0.96, 0, −0.65) to a point near k = (0, 0.44, 0). The least direct gap is 0.62 eV, at a point near k = (0, 0.53, 0). Spin–orbit coupling, which is left out, may narrow or close this gap. In our tests on 202 insulators with thallium, pooled over methods from PBE and r²SCAN to hybrids and G₀W₀, it took 0.15 eV off the gap in the median, and up to 1.0. Here k is in the reciprocal axes of the conventional cell."]}, "run_times": {"this_calculation": ["VASP, PBE single point, 2 runs (10 atoms, spin-polarised, light settings): 38 s (12 k-points) and 42 s (15 k-points) on 16 vCPUs (AMD EPYC).", "The learned potential PET-OMat, finite-difference Hessian to precondition DFT's relaxation, 3 runs (10 atoms): 9 s each on 4 vCPUs (Intel Xeon), summing to 27 s.", "VASP, PBE relaxation, 3 runs (10 atoms): from 87 s (12 k-points, 5 steps) to 4.7 min (36 k-points, 8 steps) on 16 vCPUs, summing to 8.5 min.", "VASP, PBE single point with band energies (10 atoms, 60 k-points, bands at 192 k-points): 3.8 min on 16 vCPUs (Intel Xeon).", "Together these used 3.7 vCPU-hours."]}}